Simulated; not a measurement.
{"formula": "SrCaNF", "space_group": "R3m", "property": "relaxed structure and formation energy", "method": {"name": "r²SCAN", "program": "dft", "known_error": "On compounds other than oxides and halides in our tests, it missed measured formation enthalpies by 0.06 eV per atom and volumes by 1.6% on average. Its competing phases and elements may have used any of our builds. Put on one zero, their energies agreed within 0.13 meV per atom in nine of ten, but about one magnetic run in fifty ended in another state."}, "notes": ["A learned potential took the relaxation's first steps, and DFT finished it. No distortion of lower symmetry was looked for, except any that an order of spins or orbitals brings, so the crystal may be unstable against one.", "The hull is built from a list of measured and predicted phases of these elements, in the same method. Most of those were relaxed by a learned potential and then loosely by DFT, which in a few left the potential's cell as it was.", "The formation energy is relative to fcc Sr (ferromagnetic in r²SCAN, unlike the real metal; the moments lower that metal by about 8 meV per Sr atom), fcc Ca, N₂ molecules and F₂ molecules.", "Our list of phases has no other structure of this formula, so none was compared.", "The gap in r²SCAN is typically 20 to 30% too narrow, by our tests."], "structure": {"cell": {"a": 3.575, "c": 18.539}, "sites": [["Sr", "3a", 0, 0, 0], ["Ca", "3a", 0, 0, 0.1896], ["N", "3a", 0, 0, 0.5899], ["F", "3a", 0, 0, 0.7687]], "relaxed_in": "r²SCAN", "before_relaxation": {"source": "a calculated one from the Alexandria database", "space_group": "R3m", "cell": {"a": 3.605, "c": 18.842}, "sites": [["Sr", "3a", 0, 0, 0], ["Ca", "3a", 0, 0, 0.191], ["N", "3a", 0, 0, 0.5908], ["F", "3a", 0, 0, 0.7696]]}}, "values": {"formation_energy_eV_per_atom": -2.097, "energy_above_hull_meV_per_atom": 72, "cohesive_energy_eV_per_atom": 4.48, "band_gap_eV": 2.1, "gap_is_direct": false, "least_direct_gap_eV": 2.17, "density_g_per_cm3": 3.9, "volume_Å3_per_atom": 17.1, "magnetic_order": "none", "dimensions_of_bonding": 3, "is_polar": true, "nearest_neighbours_Å": {"Ca–N": 2.41, "Sr–N": 2.51, "Ca–F": 2.63}, "neighbours": {"Sr": "3 N at 2.51 Å and 3 F at 2.80 Å [SrN₃F₃ trigonal prism]", "Ca": "3 N at 2.41 Å and 3 F at 2.63 Å [CaN₃F₃ octahedron, angles 86 to 96°]", "N": "3 Ca at 2.41 Å and 3 Sr at 2.51 Å", "F": "3 Ca at 2.63 Å and 3 Sr at 2.80 Å"}, "shortest_distances_of_other_pairs_Å": {"Sr–Ca": 3.37, "Sr–Sr": 3.57, "Ca–Ca": 3.57}, "lowest_mixture_of_other_formulas": [{"formula": "Ca2NF", "space_group": "I4_1/amd", "share_of_atoms": 0.5, "formation_energy_eV_per_atom": -2.265, "structure_is_from": "the Materials Project"}, {"formula": "Sr2NF", "space_group": "R-3m", "share_of_atoms": 0.5, "formation_energy_eV_per_atom": -2.072, "structure_is_by_analogy": true}], "energy_above_that_mixture_meV_per_atom": 72}, "notes_on_the_results": {"notes": ["Through its 3 N and 3 F, Sr shares a face with 1 Ca, edges with 6 Sr and 3 Ca, and corners with 9 Ca. Through its 3 N and 3 F, Ca shares a face with 1 Sr, edges with 3 Sr and 6 Ca, and corners with 9 Sr.", "No moments survive from a start with parallel spins.", "The band gap is indirect, from a point near k = (0.33, 0, 0) to Γ. The least direct gap lies at Γ. Here k is in the reciprocal axes of the conventional cell."]}, "run_times": {"relaxation_and_ground_state": ["The learned potential PET-MAD, first guess at the structure, which DFT may not use (4 atoms): 13 s on 4 vCPUs (AMD EPYC).", "r²SCAN single point, 2 runs (4 atoms): 7 s (196 k-points, spin-polarised) and 7 s (578 k-points) on 4 vCPUs (AMD EPYC).", "r²SCAN relaxation (4 atoms, 196 k-points, 6 steps): 8 s on 4 vCPUs (AMD EPYC).", "r²SCAN single point with band energies, 2 runs (4 atoms, 196 k-points): 5 s (bands at 14 k-points) and 7 s (bands at 99 k-points) on 4 vCPUs (AMD EPYC).", "Together these used 3.1 vCPU-minutes."]}}